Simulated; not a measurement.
{"subject": "Diffusion of Al along the coincidence interface of Mo(110) with Si-terminated 3C-SiC(111)", "series": ["Solutes and the host's own atoms diffusing along the coincidence interface of Mo(110) with Si-terminated 3C-SiC(111), in which the moving element changes", "Diffusion of Al along interfaces of Mo (bcc), in which the liner or cap changes"], "method": "Plane-wave PAW r²SCAN, at a cutoff of 450 eV, with no spin–orbit coupling, zero-point energy, tunnelling or entropy. The periodic cell has 150 sites and one defect, 8.2 Å from its images. Its size is fixed, as are the atoms at its second interface, 13.0 Å away through the Mo and 10.1 Å on the other side. The perfect crystal's cell has 128 sites, and meshes that are about as dense. A learned potential proposed the defect's forms and the hops between them, some of several atoms at once, from 4.5 Å into the Mo, where heights are negative, to 1.0 Å beyond the interface. The guest wasn't tried on the sites of the SiC or inside that, where it may lie lower. An optimiser of ours then relaxed on r²SCAN's forces the forms that might be lowest, and the forms and saddles of the lowest routes, aiming at 0.03 eV/Å, on 5 k-points and with a Gaussian smearing of 0.25 eV. Those runs had no spin. It passed by those of the host's hops that the potential, corrected by the case's DFT results, put about 0.3 eV or more under their route's top. Hops in which atoms pass from site to site in a ring round the cell were left out. Each relaxed hop was traced from end to end, in steps that move no atom by more than about 1 Å, so a short one may have no points but its ends and its top. No frequencies were calculated. Each energy is a single point on 30 k-points, with a search for lower electronic states, extrapolated from a smearing of 0.15 eV. There the program solves a few k-points and interpolates to the rest, and the search's trials take a coarser mesh. The other methods are such single points on r²SCAN's deciding structures, on 30 k-points, scaled to their own volume of Mo: PBEsol (390 eV, lengths × 0.9932) and RPBE (390 eV, lengths × 1.008). Lengths, charges and moments are r²SCAN's. A route is a chain of hops that carries Al on without end, at least partly along the named direction, and its migration barrier is its highest point over that defect's lowest form. A guest and its vacancy or extra atom travel together, within about half the cell's width, so routes on which they part are left out. Each activation energy counts from the lowest state in its own cell, so where the interface binds the mover it can have a higher one than the crystal and still carry more. An activation energy adds the cost of forming that defect from the lowest state of Al in the same cell, with the host's atoms taken from or given to the perfect crystal.", "known_errors": "In random cases without a gap, a second search, twice as hard and on another potential, changed the easiest direction's value by 0.03 eV on average (2% of the mean value), and by over 0.1 eV in 4 of 32, and the other direction's by 0.02 eV on average (1% of the mean value), and by over 0.1 eV in 3 of 32. In tests, mostly of metals' grain boundaries, a new search in a cell of about twice the area changed the easiest direction's value by 0.15 eV on average (8% of the mean value), and by over 0.1 eV in 7 of 12, and the other direction's by 0.13 eV on average (6% of the mean value), and by over 0.1 eV in 3 of 11. One ordered boundary or interface at 0 K isn't a real one, which is more disordered and has many routes.", "lab_check": "This sort missed its lab check, of activation energies along wires' interfaces. Differences between liners or caps were off by 0.39 eV, or 128% of their measured size. Real liners and caps are often amorphous, and ours are crystals.", "clean_interface": {"method": "r²SCAN", "surface_cells_of_wire_and_partner": [6, 5], "angle_between_their_shortest_lattice_vectors_deg": 19.5, "wire_strain_percent": 0, "partner_principal_strains_percent": [2.3, 0.2], "wire_thickness_A": 13.0, "partner_thickness_A": 10.2, "wire_atoms_in_a_full_layer": 12, "wire_atoms_added_at_the_interface": -2, "wires_outer_layers": [{"atoms": 10, "spacing_from_the_partners_first_layer_A": 1.9}], "pairs_across_the_interface": {"Mo-C": {"shortest_A": 2.52, "within_2.76_A": {"pairs_per_nm2": 11.9, "mean_A": 2.53}}, "Mo-Si": {"shortest_A": 2.52, "within_3.18_A": {"pairs_per_nm2": 35.6, "mean_A": 2.62}}}, "work_of_separation_J_m2": 4.15, "parted_face": "The faces keep the interface's own arrangement or number of atoms, so they aren't both perfect.", "work_of_adhesion_against_a_perfect_face_J_m2": 3.71, "work_of_parting_one_layer_within_the_wire_J_m2": 5.89, "found_by": "learned potentials' searches over translations and the number of the wire's atoms, with the lowest forms relaxed in r²SCAN. The orientation and termination were chosen, and the interface was kept sharp."}, "doubts": ["Some of these results are doubtful; see the notes after them."], "in_the_perfect_crystal": [{"defect": "Al on a site", "searched": {"PET-MAD": {"starts": 5, "forms": 1}, "r²SCAN": {"forms": 1}}, "forms": [{"form": "A", "Al": {"neighbours_A": {"Mo": [2.76, 2.76, 2.76, 2.76, 2.76, 2.76, 2.76, 2.76, 3.11, 3.11, 3.11, 3.11, 3.11, 3.11]}, "next_atom_beyond_those_A": 4.46, "Voronoi_volume_A3": 15.9, "from_the_nearest_Mo_site_A": 0.0, "Bader_charge_e": 1.03}, "over_the_lowest_form_eV": {"r²SCAN": 0.0}}], "lowest_form_over_the_lowest_state_of_Al_here_eV": {"r²SCAN": 0.0, "PBEsol": 0.0, "RPBE": 0.0}}, {"defect": "Al in place of Mo, with one Mo vacancy", "searched": {"PET-MAD": {"starts": 25, "forms": 7, "paths": 24}, "r²SCAN": {"forms": 8, "paths": 5, "further_tops_looked_at": 4}}, "forms": [{"form": "A", "Al": {"neighbours_A": {"Mo": [2.73, 2.73, 2.73, 2.78, 2.78, 2.78, 2.86, 3.03, 3.03, 3.03, 3.18, 3.18, 3.18]}, "next_atom_beyond_those_A": 4.33, "Voronoi_volume_A3": 17.6, "from_the_nearest_Mo_site_A": 0.13, "Bader_charge_e": 0.94}, "emptiest_Mo_site_before_it_was_emptied": {"neighbours_A": {"Mo": [2.73, 2.73, 2.73, 2.73, 2.73, 2.73, 2.73, 2.73, 3.15, 3.15, 3.15, 3.15, 3.15, 3.15]}, "next_atom_beyond_those_A": 4.46, "Voronoi_volume_A3": 15.6}, "nearest_atom_to_that_site_now_A": 2.6, "Al_to_that_A": 2.6, "over_the_lowest_form_eV": {"r²SCAN": 0.0}}, {"form": "B", "Al": {"neighbours_A": {"Mo": [2.76, 2.76, 2.76, 2.76, 2.76, 2.76, 2.76, 2.77, 3.11, 3.11, 3.11, 3.11, 3.11, 3.11]}, "next_atom_beyond_those_A": 4.46, "Voronoi_volume_A3": 15.9, "from_the_nearest_Mo_site_A": 0.01, "Bader_charge_e": 1.02}, "emptiest_Mo_site_before_it_was_emptied": {"neighbours_A": {"Mo": [2.73, 2.73, 2.73, 2.73, 2.73, 2.73, 2.73, 2.73, 3.15, 3.15, 3.15, 3.15, 3.15, 3.15]}, "next_atom_beyond_those_A": 4.46, "Voronoi_volume_A3": 15.6}, "nearest_atom_to_that_site_now_A": 2.7, "Al_to_that_A": 5.22, "over_the_lowest_form_eV": {"r²SCAN": 0.08}}, {"form": "C", "Al": {"neighbours_A": {"Mo": [2.75, 2.76, 2.76, 2.76, 2.76, 2.76, 2.76, 2.76, 3.1, 3.1, 3.1, 3.1, 3.11]}, "next_atom_beyond_those_A": 4.44, "Voronoi_volume_A3": 16.2, "from_the_nearest_Mo_site_A": 0.0, "Bader_charge_e": 0.92}, "emptiest_Mo_site_before_it_was_emptied": {"neighbours_A": {"Mo": [2.73, 2.73, 2.73, 2.73, 2.73, 2.73, 2.73, 2.73, 3.15, 3.15, 3.15, 3.15, 3.15, 3.15]}, "next_atom_beyond_those_A": 4.46, "Voronoi_volume_A3": 15.6}, "nearest_atom_to_that_site_now_A": 2.71, "Al_to_that_A": 3.15, "over_the_lowest_form_eV": {"r²SCAN": 0.32}}], "lowest_form_over_the_lowest_state_of_Al_here_eV": {"r²SCAN": 2.97, "PBEsol": 2.9, "RPBE": 2.68}, "main_hops": [{"hop": 1, "between_forms": ["A", "A"], "atoms_that_move_A": [["Al", 2.47]], "Al_at_the_top": {"neighbours_A": {"Mo": [2.66, 2.66, 2.66, 2.66, 2.66, 2.66]}, "next_atom_beyond_those_A": 3.39, "Voronoi_volume_A3": 19.4, "Bader_charge_e": 1.1}, "top_over_its_two_ends_eV": {"r²SCAN": [0.77, 0.77]}, "top_over_the_lowest_form_eV": {"r²SCAN": 0.77}}, {"hop": 2, "between_forms": ["A", "C"], "atoms_that_move_A": [["Mo", 2.68]], "Mo_at_the_top": {"neighbours_A": {"Mo": [2.64, 2.65, 2.66, 2.69, 2.69], "Al": [2.7]}, "next_atom_beyond_those_A": 3.28, "Voronoi_volume_A3": 19.2, "Bader_charge_e": -0.08}, "top_over_its_two_ends_eV": {"r²SCAN": [1.48, 1.16]}, "top_over_the_lowest_form_eV": {"r²SCAN": 1.48}}], "lowest_route_in_any_direction": {"hops_in_a_repeat": 5, "repeat_A": 2.74, "highest_hop": 2, "migration_barrier_eV": {"r²SCAN": 1.48, "PBEsol": 1.38, "RPBE": 1.31}}}, {"defect": "Al as an interstitial, or on a site beside an interstitial Mo atom", "not_calculated": "The learned potential put this defect's forms, and any routes that it found, over 1 eV above another's."}], "at_the_interface": [{"defect": "Al on a site", "searched": {"PET-MAD": {"starts": 27, "forms": 11}, "r²SCAN": {"forms": 5}}, "forms": [{"form": "A", "Al": {"height_A": -3.17, "neighbours_A": {"Mo": [2.7, 2.71, 2.75, 2.75, 2.77, 2.82, 2.83, 2.85, 2.87, 2.92, 3.08, 3.18, 3.29]}, "next_atom_beyond_those_A": 4.16, "Voronoi_volume_A3": 16.0, "from_the_nearest_Mo_site_A": 0.14, "Bader_charge_e": 1.07}, "over_the_lowest_form_eV": {"r²SCAN": 0.0}}, {"form": "B", "Al": {"height_A": -3.34, "neighbours_A": {"Mo": [2.55, 2.65, 2.67, 2.72, 2.75, 2.75, 2.77, 2.96, 3.07, 3.12, 3.13]}, "next_atom_beyond_those_A": 3.47, "Voronoi_volume_A3": 16.3, "from_the_nearest_Mo_site_A": 0.16, "Bader_charge_e": 1.11}, "over_the_lowest_form_eV": {"r²SCAN": 0.04}}, {"form": "C", "Al": {"height_A": -3.16, "neighbours_A": {"Mo": [2.67, 2.68, 2.73, 2.75, 2.75, 2.8, 2.81, 2.89, 2.98, 3.04, 3.07, 3.19, 3.22]}, "next_atom_beyond_those_A": 4.12, "Voronoi_volume_A3": 16.0, "from_the_nearest_Mo_site_A": 0.09, "Bader_charge_e": 1.03}, "over_the_lowest_form_eV": {"r²SCAN": 0.06}}], "lowest_form_over_the_lowest_state_of_Al_here_eV": {"r²SCAN": 0.0, "PBEsol": 0.0, "RPBE": 0.0}}, {"defect": "Al in place of Mo, with one Mo vacancy", "searched": {"PET-MAD": {"starts": 249, "forms": 228, "paths": 854}, "r²SCAN": {"forms": 40, "paths": 16, "further_tops_looked_at": 38}}, "forms": [{"form": "A", "Al": {"height_A": -2.98, "neighbours_A": {"Mo": [2.75, 2.77, 2.78, 2.79, 2.87, 2.89, 3.09, 3.14, 3.24, 3.28, 3.33]}, "next_atom_beyond_those_A": 3.57, "Voronoi_volume_A3": 21.3, "from_the_nearest_Mo_site_A": 0.28, "Bader_charge_e": 0.83}, "emptiest_Mo_site_before_it_was_emptied": {"height_A": -0.94, "neighbours_A": {"Mo": [2.45, 2.75, 3.0, 3.02, 3.05], "Si": [2.52, 2.62, 2.75], "C": [2.53]}, "next_atom_beyond_those_A": 3.13, "Voronoi_volume_A3": 16.7}, "nearest_atom_to_that_site_now_A": 2.18, "Al_to_that_A": 2.18, "over_the_lowest_form_eV": {"r²SCAN": 0.0}}, {"form": "B", "Al": {"height_A": -3.2, "neighbours_A": {"Mo": [2.64, 2.65, 2.74, 2.76, 2.77, 2.8, 2.81, 2.87, 2.93, 3.06, 3.1, 3.26]}, "next_atom_beyond_those_A": 4.1, "Voronoi_volume_A3": 16.4, "from_the_nearest_Mo_site_A": 0.17, "Bader_charge_e": 1.0}, "emptiest_Mo_site_before_it_was_emptied": {"height_A": -0.94, "neighbours_A": {"Mo": [2.46, 2.75, 2.91, 3.08, 3.08], "C": [2.53], "Si": [2.56, 2.59, 2.7]}, "next_atom_beyond_those_A": 3.13, "Voronoi_volume_A3": 16.5}, "nearest_atom_to_that_site_now_A": 2.23, "Al_to_that_A": 3.12, "over_the_lowest_form_eV": {"r²SCAN": 0.38}}, {"form": "C", "Al": {"height_A": -3.2, "neighbours_A": {"Mo": [2.58, 2.66, 2.7, 2.77, 2.78, 2.79, 2.84, 3.0, 3.03, 3.04, 3.12, 3.12, 3.29]}, "next_atom_beyond_those_A": 4.28, "Voronoi_volume_A3": 16.1, "from_the_nearest_Mo_site_A": 0.26, "Bader_charge_e": 1.12}, "emptiest_Mo_site_before_it_was_emptied": {"height_A": -0.97, "neighbours_A": {"Mo": [2.5, 2.96, 2.99, 3.0, 3.05, 3.09, 3.16, 3.18, 3.19, 3.21], "C": [2.54], "Si": [2.55, 2.62, 2.72]}, "next_atom_beyond_those_A": 3.91, "Voronoi_volume_A3": 16.4}, "nearest_atom_to_that_site_now_A": 2.22, "Al_to_that_A": 3.97, "over_the_lowest_form_eV": {"r²SCAN": 1.0}}], "lowest_form_over_the_lowest_state_of_Al_here_eV": {"r²SCAN": 0.75, "PBEsol": 0.81, "RPBE": 0.68}, "main_hops": [{"hop": 1, "between_forms": ["one that isn't listed", "one that isn't listed"], "atoms_that_move_A": [["Mo", 1.47], ["Mo", 0.9]], "Mo_at_the_top": {"height_A": -2.19, "neighbours_A": {"Mo": [2.6, 2.63, 2.73, 2.87, 2.87, 2.91, 3.08, 3.15, 3.33], "Si": [3.21]}, "next_atom_beyond_those_A": 3.67, "Voronoi_volume_A3": 20.2, "Bader_charge_e": 0.18}, "top_over_the_lowest_form_eV": {"r²SCAN": 2.41}}, {"hop": 2, "between_forms": ["A", "one that isn't listed"], "atoms_that_move_A": [["Al", 1.78], ["Mo", 1.65], ["Mo", 1.26]], "Al_at_the_top": {"height_A": -1.72, "neighbours_A": {"Mo": [2.65, 2.71, 2.82, 2.86, 2.87, 3.06, 3.06, 3.07, 3.18], "Si": [2.87, 3.32], "C": [3.34]}, "next_atom_beyond_those_A": 3.49, "Voronoi_volume_A3": 19.2, "Bader_charge_e": 0.98}, "top_over_the_lowest_form_eV": {"r²SCAN": 2.42}}, {"hop": 3, "between_forms": ["one that isn't listed", "one that isn't listed"], "atoms_that_move_A": [["Mo", 2.24], ["Mo", 2.14]], "Mo_at_the_top": {"height_A": -3.05, "neighbours_A": {"Mo": [2.56, 2.63, 2.68, 2.69, 2.78, 2.79, 2.82], "Al": [3.08]}, "next_atom_beyond_those_A": 3.26, "Voronoi_volume_A3": 18.0, "Bader_charge_e": 0.09}, "top_over_the_lowest_form_eV": {"r²SCAN": 2.45}}, {"hop": 4, "between_forms": ["B", "C"], "atoms_that_move_A": [["Al", 2.61], ["Mo", 2.26], ["Mo", 2.25]], "Al_at_the_top": {"height_A": -3.08, "neighbours_A": {"Mo": [2.56, 2.65, 2.68, 2.72, 2.81, 2.95, 3.1, 3.14]}, "next_atom_beyond_those_A": 3.28, "Voronoi_volume_A3": 19.4, "Bader_charge_e": 1.13, "moment_muB": 0.01}, "top_over_its_two_ends_eV": {"r²SCAN": [2.07, 1.46]}, "top_over_the_lowest_form_eV": {"r²SCAN": 2.45}}], "lowest_route_along_[-111]": {"hops_in_a_repeat": 26, "repeat_A": {"[-111]": 8.19, "[1-12]": 7.72}, "highest_hop": 4, "migration_barrier_eV": {"r²SCAN": 2.45, "PBEsol": 2.16, "RPBE": 2.13}}, "lowest_route_along_[1-12]": {"hops_in_a_repeat": 26, "repeat_A": {"[-111]": 8.19, "[1-12]": 7.72}, "highest_hop": 4, "migration_barrier_eV": {"r²SCAN": 2.45, "PBEsol": 2.16, "RPBE": 2.13}}}, {"defect": "Al as an interstitial, or on a site beside an interstitial Mo atom", "searched": {"PET-MAD": {"starts": 262, "forms": 101, "paths": 980}, "r²SCAN": {"forms": 38, "paths": 24, "further_tops_looked_at": 38}}, "forms": [{"form": "A", "Al": {"height_A": -1.27, "neighbours_A": {"Si": [2.5, 3.09], "Mo": [2.53, 2.57, 2.59, 2.69, 2.76, 2.79, 2.82, 3.07], "C": [3.08]}, "next_atom_beyond_those_A": 3.31, "Voronoi_volume_A3": 15.1, "from_the_nearest_Mo_site_A": 0.95, "Bader_charge_e": 1.31}, "Mo_atom_farthest_off_a_site": {"height_A": -1.27, "neighbours_A": {"Mo": [2.51, 2.58, 2.6, 2.63, 2.91, 3.13], "Al": [2.59], "Si": [2.72, 2.8, 2.84]}, "next_atom_beyond_those_A": 3.25, "Voronoi_volume_A3": 15.0, "from_the_nearest_Mo_site_A": 1.73}, "Al_to_that_A": 2.59, "host_atoms_well_off_their_sites": 2, "over_the_lowest_form_eV": {"r²SCAN": 0.0}}, {"form": "B", "Al": {"height_A": -1.22, "neighbours_A": {"Mo": [2.51, 2.58, 2.63, 2.69, 2.79, 2.79, 2.81, 2.87], "Si": [2.53, 2.94], "C": [3.04]}, "next_atom_beyond_those_A": 3.19, "Voronoi_volume_A3": 14.8, "from_the_nearest_Mo_site_A": 1.1, "Bader_charge_e": 1.35}, "Mo_atom_farthest_off_a_site": {"height_A": -1.2, "neighbours_A": {"Si": [2.54, 2.87], "Mo": [2.55, 2.6, 2.64, 2.66, 2.72, 2.9, 2.99, 3.12]}, "next_atom_beyond_those_A": 3.19, "Voronoi_volume_A3": 15.5, "from_the_nearest_Mo_site_A": 1.43}, "Al_to_that_A": 4.29, "host_atoms_well_off_their_sites": 3, "over_the_lowest_form_eV": {"r²SCAN": 0.08}}, {"form": "C", "Al": {"height_A": -1.27, "neighbours_A": {"Mo": [2.47, 2.52, 2.62, 2.69, 2.78, 2.84, 2.93, 2.94], "Si": [2.55, 3.01], "C": [3.1]}, "next_atom_beyond_those_A": 3.41, "Voronoi_volume_A3": 15.4, "from_the_nearest_Mo_site_A": 1.37, "Bader_charge_e": 1.31}, "Mo_atom_farthest_off_a_site": {"height_A": -1.28, "neighbours_A": {"Mo": [2.5, 2.55, 2.56, 2.67, 2.97, 3.09], "Si": [2.61, 2.86, 3.02], "Al": [2.62]}, "next_atom_beyond_those_A": 3.23, "Voronoi_volume_A3": 15.4, "from_the_nearest_Mo_site_A": 1.46}, "Al_to_that_A": 2.62, "host_atoms_well_off_their_sites": 2, "over_the_lowest_form_eV": {"r²SCAN": 0.25}}, {"form": "D", "Al": {"height_A": -1.3, "neighbours_A": {"Si": [2.5], "Mo": [2.62, 2.62, 2.77, 2.78, 2.79, 2.82, 2.87, 2.9]}, "next_atom_beyond_those_A": 3.2, "Voronoi_volume_A3": 16.7, "from_the_nearest_Mo_site_A": 1.19, "Bader_charge_e": 1.22}, "Mo_atom_farthest_off_a_site": {"height_A": -1.29, "neighbours_A": {"Mo": [2.56, 2.56, 2.59, 2.65, 2.77, 2.98, 3.03, 3.06], "Si": [2.64, 2.89, 3.2], "Al": [2.87]}, "next_atom_beyond_those_A": 3.3, "Voronoi_volume_A3": 15.2, "from_the_nearest_Mo_site_A": 1.56}, "Al_to_that_A": 2.87, "host_atoms_well_off_their_sites": 3, "over_the_lowest_form_eV": {"r²SCAN": 0.39}}, {"form": "E", "Al": {"height_A": -1.28, "neighbours_A": {"Mo": [2.51, 2.52, 2.53, 2.54, 2.79, 2.8], "Si": [2.7, 2.76]}, "next_atom_beyond_those_A": 3.12, "Voronoi_volume_A3": 15.0, "from_the_nearest_Mo_site_A": 1.28, "Bader_charge_e": 1.5}, "Mo_atom_farthest_off_a_site": {"height_A": -1.5, "neighbours_A": {"Mo": [2.44, 2.47, 2.52, 2.55, 2.74], "Al": [2.51], "Si": [2.52]}, "next_atom_beyond_those_A": 3.07, "Voronoi_volume_A3": 14.8, "from_the_nearest_Mo_site_A": 1.55}, "Al_to_that_A": 2.51, "host_atoms_well_off_their_sites": 1, "over_the_lowest_form_eV": {"r²SCAN": 0.71}}, {"form": "F", "Al": {"height_A": -1.32, "neighbours_A": {"Si": [2.52], "Mo": [2.59, 2.6, 2.75, 2.82, 2.87, 2.9, 2.95, 3.0]}, "next_atom_beyond_those_A": 3.31, "Voronoi_volume_A3": 17.7, "from_the_nearest_Mo_site_A": 1.3, "Bader_charge_e": 1.12}, "Mo_atom_farthest_off_a_site": {"height_A": -1.28, "neighbours_A": {"Si": [2.5], "Mo": [2.55, 2.56, 2.69, 2.7, 2.72, 3.06, 3.07, 3.08], "Al": [2.82]}, "next_atom_beyond_those_A": 3.3, "Voronoi_volume_A3": 15.9, "from_the_nearest_Mo_site_A": 1.67}, "Al_to_that_A": 2.82, "host_atoms_well_off_their_sites": 5, "over_the_lowest_form_eV": {"r²SCAN": 0.76}}, {"form": "G", "Al": {"height_A": -1.09, "neighbours_A": {"Mo": [2.58, 2.66, 2.7, 2.83, 2.89, 2.91, 3.15], "Si": [2.63, 2.73, 3.05], "C": [2.79]}, "next_atom_beyond_those_A": 3.31, "Voronoi_volume_A3": 16.7, "from_the_nearest_Mo_site_A": 0.52, "Bader_charge_e": 1.27}, "Mo_atom_farthest_off_a_site": {"height_A": -1.3, "neighbours_A": {"Mo": [2.57, 2.58, 2.58, 2.62, 2.62, 2.92, 3.08], "Si": [2.74, 2.87, 2.92]}, "next_atom_beyond_those_A": 3.26, "Voronoi_volume_A3": 15.4, "from_the_nearest_Mo_site_A": 1.72}, "Al_to_that_A": 5.2, "host_atoms_well_off_their_sites": 3, "over_the_lowest_form_eV": {"r²SCAN": 1.02}}, {"form": "H", "Al": {"height_A": -1.24, "neighbours_A": {"Mo": [2.6, 2.61, 2.66, 2.67, 2.67, 2.79, 2.98, 3.24], "Si": [2.6, 2.79], "C": [3.07]}, "next_atom_beyond_those_A": 3.35, "Voronoi_volume_A3": 15.5, "from_the_nearest_Mo_site_A": 0.99, "Bader_charge_e": 1.31}, "Mo_atom_farthest_off_a_site": {"height_A": -1.39, "neighbours_A": {"Mo": [2.44, 2.51, 2.55, 2.56, 2.87, 3.04, 3.06], "Si": [2.44], "Al": [2.6]}, "next_atom_beyond_those_A": 3.44, "Voronoi_volume_A3": 15.1, "from_the_nearest_Mo_site_A": 1.74}, "Al_to_that_A": 2.6, "host_atoms_well_off_their_sites": 3, "over_the_lowest_form_eV": {"r²SCAN": 1.2}}], "lowest_form_over_the_lowest_state_of_Al_here_eV": {"r²SCAN": 1.18, "PBEsol": 1.29, "RPBE": 1.1}, "main_hops": [{"hop": 1, "between_forms": ["D", "E"], "atoms_that_move_A": [["Al", 2.31], ["Mo", 2.31], ["Mo", 1.95]], "Al_at_the_top": {"height_A": -1.36, "neighbours_A": {"Si": [2.45], "Mo": [2.53, 2.54, 2.61, 2.62, 2.68, 2.77]}, "next_atom_beyond_those_A": 3.11, "Voronoi_volume_A3": 15.7, "Bader_charge_e": 1.46}, "top_over_its_two_ends_eV": {"r²SCAN": [0.93, 0.61]}, "top_over_the_lowest_form_eV": {"r²SCAN": 1.32}}, {"hop": 2, "between_forms": ["F", "H"], "atoms_that_move_A": [["Mo", 1.59], ["Mo", 1.3], ["Mo", 1.02], ["Mo", 0.94]], "Mo_at_the_top": {"height_A": -1.25, "neighbours_A": {"Si": [2.49], "Mo": [2.54, 2.58, 2.64, 2.71, 2.79, 2.98, 3.13], "Al": [2.69]}, "next_atom_beyond_those_A": 3.16, "Voronoi_volume_A3": 15.7, "Bader_charge_e": -0.14}, "top_over_its_two_ends_eV": {"r²SCAN": [0.69, 0.25]}, "top_over_the_lowest_form_eV": {"r²SCAN": 1.44}}, {"hop": 3, "between_forms": ["G", "C"], "atoms_that_move_A": [["Mo", 2.3], ["Mo", 1.53], ["Al", 1.51], ["Mo", 1.4], ["Mo", 1.11], ["Mo", 0.94]], "Al_at_the_top": {"height_A": -1.13, "neighbours_A": {"Mo": [2.57, 2.73, 2.73, 2.76, 2.77, 2.84, 2.92, 2.99], "Si": [2.61, 2.76], "C": [2.91]}, "next_atom_beyond_those_A": 3.29, "Voronoi_volume_A3": 15.8, "Bader_charge_e": 1.1}, "top_over_its_two_ends_eV": {"r²SCAN": [0.71, 1.48]}, "top_over_the_lowest_form_eV": {"r²SCAN": 1.73}}], "lowest_route_along_[-111]": {"hops_in_a_repeat": 9, "repeat_A": {"[-111]": 5.46, "[1-12]": 0.0}, "highest_hop": 2, "migration_barrier_eV": {"r²SCAN": 1.44, "PBEsol": 1.63, "RPBE": 1.38}}, "lowest_route_along_[1-12]": {"hops_in_a_repeat": 13, "repeat_A": {"[-111]": 8.18, "[1-12]": 7.72}, "highest_hop": 3}}], "result": {"in the perfect crystal": {"carried_in_r²SCAN_by": "Al in place of Mo, with one Mo vacancy", "activation_energy_eV": {"r²SCAN": 4.45, "PBEsol": 4.27, "RPBE": 3.99}}, "along [-111]": {"carried_in_r²SCAN_by": "Al as an interstitial, or on a site beside an interstitial Mo atom", "activation_energy_eV": {"r²SCAN": 2.63, "PBEsol": 2.91, "RPBE": 2.48}}, "along [1-12]": {"carried_in_r²SCAN_by": "Al as an interstitial, or on a site beside an interstitial Mo atom"}, "segregation_energy_eV_negative_if_bound": {"r²SCAN": 0.09, "PBEsol": 0.11, "RPBE": 0.1}, "easiest_top_over_the_lowest_state_in_the_perfect_crystal_eV": {"r²SCAN": 2.72, "PBEsol": 3.02, "RPBE": 2.58}, "easiest_direction_less_the_perfect_crystal_eV": {"r²SCAN": -1.82, "PBEsol": -1.36, "RPBE": -1.51}, "with_the_segregation_energy_counted": {"about": "That difference plus the segregation energy is the change in the activation energy of the flux of Al, while it's dilute and in equilibrium with the perfect crystal. A strongly bound one soon fills its sites, and then gains less.", "easiest_direction_less_the_perfect_crystal_eV": {"r²SCAN": -1.73, "PBEsol": -1.25, "RPBE": -1.41}, "agreement": "The methods agree on the sign. In r²SCAN, PBEsol and RPBE that flux has a lower activation energy along the interface. They span 0.48 eV, or 28% of the largest."}, "log10_rates": {"about": "The common logarithm of (kT/h) exp(−E/kT), per second, with that activation energy as E. The prefactor is assumed, and entropies and correlation are left out, so it may be off by a few powers of ten.", "at_100_C": {"easiest direction": {"r²SCAN": -22.6, "PBEsol": -26.4, "RPBE": -20.6, "spread": 5.8}, "perfect crystal": {"r²SCAN": -47.2, "PBEsol": -44.8, "RPBE": -41.0, "spread": 6.2}}, "at_400_C": {"easiest direction": {"r²SCAN": -6.5, "PBEsol": -8.6, "RPBE": -5.4, "spread": 3.2}, "perfect crystal": {"r²SCAN": -20.2, "PBEsol": -18.8, "RPBE": -16.7, "spread": 3.5}}}}, "structures": {"of": "Al as an interstitial, or on a site beside an interstitial Mo atom, at the interface, relaxed in r²SCAN", "cell_A": [[-2.7286, 7.7175, 0.0], [-10.9142, 0.0, 0.0], [0.1092, -0.5503, 23.1472]], "interface_at_z_A": 11.57, "symbols": "Si Si Si Si Si Si Si Si Si Si C C C C C C C C C C Mo Mo Mo Mo Mo Mo Mo Mo Mo Mo Mo Mo Si Si Si Si Si Si Si Si Si Si C C C C C C C C C C Si Si Si Si Si Si Si Si Si Si C C C C C C C C C C Si Si Si Si Si Si Si Si Si Si C C C C C C C C C C Mo Mo Mo Mo Mo Mo Mo Mo Mo Mo Mo Mo Mo Mo Mo Mo Mo Mo Mo Mo Mo Mo Mo Mo Mo Mo Mo Mo Mo Mo Mo Mo Mo Mo Mo Mo Mo Mo Mo Mo Mo Mo Mo Mo Mo Mo Mo Mo Mo Mo Mo Mo Mo Mo Mo Mo Mo Mo Al", "lowest_form_A": [[2.73, -4.57, 20.08], [2.73, -1.49, 20.02], [5.46, -6.15, 20.09], [5.44, -3.02, 20.08], [8.15, -7.68, 20.03], [8.19, -4.57, 20.08], [8.18, -1.49, 20.02], [10.92, -6.15, 20.09], [10.9, -3.02, 20.08], [2.69, -7.68, 20.03], [3.64, -3.02, 20.58], [6.36, -7.69, 20.55], [6.38, -4.57, 20.77], [6.39, -1.48, 20.67], [9.07, -6.13, 20.8], [9.09, -3.02, 20.58], [11.82, -7.69, 20.55], [11.84, -4.57, 20.77], [0.93, -1.48, 20.67], [3.62, -6.13, 20.8], [1.3, -2.69, 22.59], [3.32, -7.82, 22.62], [2.3, -5.28, 22.69], [4.06, -2.7, 22.7], [6.01, -7.83, 22.69], [5.06, -5.27, 22.64], [6.76, -2.69, 22.59], [8.78, -7.82, 22.62], [7.76, -5.28, 22.69], [9.51, -2.7, 22.7], [11.47, -7.83, 22.69], [10.52, -5.27, 22.64], [2.62, -7.68, 12.59], [2.6, -4.64, 12.58], [2.57, -1.53, 12.66], [5.43, -6.14, 12.54], [5.31, -3.03, 12.61], [7.96, -7.56, 12.53], [7.98, -4.67, 12.5], [8.04, -1.49, 12.49], [10.79, -6.16, 12.6], [10.73, -3.1, 12.57], [3.56, -6.15, 13.15], [3.51, -3.08, 13.19], [6.22, -7.7, 13.27], [6.23, -4.57, 13.24], [6.22, -1.44, 13.12], [8.97, -6.12, 13.23], [8.92, -3.08, 13.12], [11.72, -7.69, 13.19], [11.71, -4.61, 13.19], [0.76, -1.55, 13.2], [0.8, -1.52, 15.08], [3.56, -6.14, 15.06], [3.55, -3.06, 15.08], [6.27, -7.69, 15.12], [6.27, -4.58, 15.09], [6.28, -1.48, 15.03], [9.0, -6.12, 15.09], [8.98, -3.06, 15.03], [11.74, -7.69, 15.07], [11.73, -4.6, 15.08], [4.46, -7.68, 15.68], [4.46, -4.6, 15.69], [4.48, -1.51, 15.67], [7.19, -6.13, 15.7], [7.19, -3.03, 15.65], [9.93, -7.67, 15.66], [9.92, -4.58, 15.67], [9.92, -1.52, 15.66], [12.66, -6.14, 15.66], [1.74, -3.06, 15.67], [1.77, -3.05, 17.56], [4.49, -7.68, 17.56], [4.49, -4.59, 17.58], [4.5, -1.51, 17.57], [7.22, -6.13, 17.58], [7.23, -3.04, 17.55], [9.96, -7.67, 17.55], [9.95, -4.58, 17.57], [9.95, -1.51, 17.56], [12.68, -6.13, 17.57], [2.68, -1.5, 18.12], [5.4, -6.12, 18.19], [5.44, -3.05, 18.18], [8.16, -7.67, 18.16], [8.14, -4.59, 18.18], [8.14, -1.5, 18.13], [10.86, -6.11, 18.18], [10.89, -3.05, 18.18], [2.7, -7.67, 18.15], [2.68, -4.6, 18.19], [11.31, -3.41, 1.7], [10.43, -0.84, 1.71], [12.25, -5.98, 1.67], [3.12, -3.43, 1.66], [2.21, -0.86, 1.69], [4.06, -6.0, 1.7], [5.85, -3.41, 1.69], [4.97, -0.84, 1.7], [6.79, -5.98, 1.67], [8.58, -3.43, 1.66], [7.67, -0.86, 1.7], [9.52, -5.99, 1.7], [10.44, -4.69, 3.89], [9.53, -2.12, 3.91], [11.35, -7.28, 3.92], [2.26, -4.7, 3.91], [1.35, -2.13, 3.91], [3.16, -7.28, 3.89], [4.98, -4.7, 3.89], [4.07, -2.12, 3.91], [5.89, -7.28, 3.91], [7.71, -4.69, 3.89], [6.81, -2.13, 3.89], [8.62, -7.27, 3.88], [9.55, -5.96, 6.1], [8.67, -3.39, 6.1], [7.74, -0.83, 6.09], [12.3, -5.96, 6.11], [11.38, -3.4, 6.12], [10.48, -0.83, 6.13], [4.08, -5.98, 6.12], [3.2, -3.41, 6.12], [2.28, -0.84, 6.1], [6.84, -5.97, 6.06], [5.92, -3.41, 6.09], [5.02, -0.84, 6.09], [8.68, -7.26, 8.27], [7.78, -4.64, 8.29], [6.92, -2.11, 8.29], [11.38, -7.19, 8.29], [10.47, -4.63, 8.33], [9.63, -2.05, 8.4], [3.19, -7.31, 8.46], [2.32, -4.69, 8.37], [1.47, -2.17, 8.38], [5.95, -7.24, 8.18], [4.98, -4.75, 8.29], [4.22, -2.14, 8.37], [8.78, -3.15, 10.58], [3.36, -3.15, 10.64], [6.09, -1.12, 10.61], [0.53, -1.58, 10.69], [5.75, -8.27, 10.43], [11.95, -7.76, 10.62], [9.55, -6.1, 10.41], [3.74, -6.02, 10.6], [6.98, -6.08, 10.3], [11.8, -4.55, 10.61], [6.06, -3.66, 10.3]], "top_of_the_easiest_route_A": [[2.73, -4.57, 20.08], [2.73, -1.49, 20.02], [5.46, -6.15, 20.09], [5.44, -3.02, 20.08], [8.15, -7.68, 20.03], [8.19, -4.57, 20.08], [8.18, -1.49, 20.02], [10.92, -6.15, 20.09], [10.9, -3.02, 20.08], [2.69, -7.68, 20.03], [3.64, -3.02, 20.58], [6.36, -7.69, 20.55], [6.38, -4.57, 20.77], [6.39, -1.48, 20.67], [9.07, -6.13, 20.8], [9.09, -3.02, 20.58], [11.82, -7.69, 20.55], [11.84, -4.57, 20.77], [0.93, -1.48, 20.67], [3.62, -6.13, 20.8], [1.3, -2.69, 22.59], [3.32, -7.82, 22.62], [2.3, -5.28, 22.69], [4.06, -2.7, 22.7], [6.01, -7.83, 22.69], [5.06, -5.27, 22.64], [6.76, -2.69, 22.59], [8.78, -7.82, 22.62], [7.76, -5.28, 22.69], [9.51, -2.7, 22.7], [11.47, -7.83, 22.69], [10.52, -5.27, 22.64], [2.73, -7.71, 12.59], [2.68, -4.6, 12.6], [2.72, -1.53, 12.61], [5.45, -6.14, 12.57], [5.39, -3.0, 12.66], [8.22, -7.71, 12.57], [8.14, -4.59, 12.57], [8.15, -1.49, 12.62], [10.93, -6.19, 12.56], [10.9, -3.02, 12.54], [3.63, -6.15, 13.16], [3.6, -3.06, 13.26], [6.38, -7.68, 13.2], [6.33, -4.57, 13.19], [6.36, -1.5, 13.29], [9.09, -6.14, 13.17], [9.08, -3.05, 13.17], [11.84, -7.68, 13.23], [11.79, -4.61, 13.18], [0.89, -1.52, 13.23], [0.89, -1.51, 15.1], [3.63, -6.14, 15.07], [3.61, -3.05, 15.12], [6.36, -7.67, 15.08], [6.35, -4.58, 15.08], [6.35, -1.49, 15.13], [9.09, -6.12, 15.07], [9.08, -3.04, 15.07], [11.82, -7.67, 15.1], [11.8, -4.59, 15.07], [4.54, -7.67, 15.67], [4.54, -4.59, 15.69], [4.54, -1.5, 15.7], [7.27, -6.12, 15.68], [7.27, -3.05, 15.68], [10.0, -7.65, 15.69], [9.99, -4.58, 15.68], [10.0, -1.5, 15.69], [12.73, -6.12, 15.68], [1.8, -3.06, 15.69], [1.8, -3.05, 17.57], [4.54, -7.67, 17.56], [4.54, -4.58, 17.58], [4.53, -1.5, 17.58], [7.26, -6.12, 17.57], [7.27, -3.05, 17.57], [10.0, -7.66, 17.57], [9.99, -4.58, 17.58], [9.99, -1.5, 17.57], [12.72, -6.12, 17.58], [2.71, -1.5, 18.13], [5.44, -6.12, 18.19], [5.47, -3.05, 18.18], [8.2, -7.66, 18.16], [8.18, -4.6, 18.19], [8.17, -1.5, 18.13], [10.9, -6.11, 18.19], [10.92, -3.05, 18.18], [2.74, -7.67, 18.16], [2.72, -4.6, 18.19], [11.27, -3.42, 1.69], [10.39, -0.85, 1.7], [12.22, -5.99, 1.66], [3.08, -3.44, 1.65], [2.17, -0.87, 1.68], [4.03, -6.0, 1.7], [5.82, -3.42, 1.69], [4.94, -0.85, 1.7], [6.76, -5.99, 1.66], [8.54, -3.44, 1.65], [7.63, -0.87, 1.69], [9.48, -6.01, 1.7], [10.36, -4.71, 3.88], [9.45, -2.13, 3.9], [11.28, -7.29, 3.9], [2.18, -4.72, 3.88], [1.27, -2.15, 3.88], [3.09, -7.29, 3.87], [4.91, -4.71, 3.87], [4.0, -2.14, 3.88], [5.82, -7.29, 3.89], [7.64, -4.72, 3.89], [6.74, -2.15, 3.87], [8.55, -7.29, 3.88], [9.46, -5.99, 6.11], [8.54, -3.44, 6.09], [7.63, -0.84, 6.09], [12.17, -5.99, 6.08], [11.27, -3.44, 6.09], [10.35, -0.85, 6.06], [3.99, -5.98, 6.08], [3.07, -3.44, 6.08], [2.15, -0.85, 6.04], [6.73, -5.99, 6.07], [5.82, -3.44, 6.1], [4.92, -0.87, 6.07], [8.49, -7.29, 8.26], [7.63, -4.75, 8.4], [6.75, -2.18, 8.29], [11.29, -7.21, 8.33], [10.34, -4.72, 8.35], [9.42, -2.14, 8.23], [3.09, -7.24, 8.2], [2.19, -4.71, 8.32], [1.19, -2.2, 8.32], [5.76, -7.3, 8.22], [4.93, -4.72, 8.36], [3.96, -2.13, 8.16], [9.0, -3.1, 10.64], [3.21, -3.39, 10.45], [5.28, -1.87, 10.39], [2.12, -0.96, 10.3], [6.86, -7.1, 10.51], [10.32, -8.43, 10.33], [9.29, -5.94, 10.59], [3.73, -6.15, 10.62], [6.3, -4.42, 10.69], [11.7, -4.57, 10.68], [2.09, -8.42, 10.25]]}, "notes_on_the_results": {"doubts": ["For Al in place of Mo, with one Mo vacancy, at the interface: its highest hop along [-111] moves 3 atoms at once, by 7.1 Å in all, in a cell only 8.2 Å wide, so its barrier may depend on that width.", "For Al in place of Mo, with one Mo vacancy, at the interface: its highest hop along [1-12] moves 3 atoms at once, by 7.1 Å in all, in a cell only 8.2 Å wide, so its barrier may depend on that width.", "For Al as an interstitial, or on a site beside an interstitial Mo atom, at the interface: the host can rebuild around it into a structure that is 0.68 eV lower in r²SCAN, at the relaxations' settings. That was set aside, so its forms here are only metastable, and a route through rebuilt ones might have a lower top.", "For Al as an interstitial, or on a site beside an interstitial Mo atom, at the interface: its highest hop along [1-12] moves 6 atoms at once, by 8.8 Å in all, in a cell only 8.2 Å wide, so its barrier may depend on that width."]}, "run_times": ["search for forms and paths on the learned potential PET-MAD, 39 runs (127 to 151 atoms): 2 to 3,494 s each on 8 vCPUs (AMD EPYC, Intel Xeon).", "search for forms and paths on the learned potential PET-MAD, 2 runs (149 to 151 atoms): 3,914 to 3,935 s each on 16 vCPUs (Intel Xeon).", "force constants on the learned potential PET-MAD, from which DFT's optimiser starts, 30 runs (149 to 151 atoms): 39 to 322 s each on 8 vCPUs (AMD EPYC, Intel Xeon).", "r²SCAN relaxations of forms, paths and saddles in the DFT code, 38 runs (149 to 151 atoms): 13 to 236 s each on one H100.", "r²SCAN single point, with a search for lower electronic states, in the DFT code, 27 runs (127 to 151 atoms): 33 to 57 s each on one H100.", "PBEsol stresses of the perfect crystal, for its lattice, in the DFT code (1 atoms): 5 s on 16 vCPUs (AMD EPYC).", "PBEsol single point, with a search for lower electronic states, in the DFT code, 11 runs (127 to 151 atoms): 20 to 29 s each on one H100.", "RPBE stresses of the perfect crystal, for its lattice, in the DFT code (1 atoms): 4 s on 16 vCPUs (AMD EPYC).", "RPBE single point, with a search for lower electronic states, in the DFT code, 11 runs (127 to 151 atoms): 19 to 34 s each on one H100.", "r²SCAN single point, with a search for lower electronic states, in the DFT code (150 atoms): 35 s on one H200.", "PBEsol single point, with a search for lower electronic states, in the DFT code, 2 runs (128 to 150 atoms): 23 to 24 s each on one H200.", "RPBE single point, with a search for lower electronic states, in the DFT code, 2 runs (128 to 150 atoms): 18 to 21 s each on one H200.", "r²SCAN relaxations of forms, paths and saddles in the DFT code, 17 runs (127 to 128 atoms): 147 to 1,316 s each on 8 vCPUs (AMD EPYC, AMD EPYC 9755, Intel Xeon).", "r²SCAN single point, with a search for lower electronic states, in the DFT code (128 atoms): 265 s on 16 vCPUs (AMD EPYC)."]}